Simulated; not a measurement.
{"formula": "Zn2InSbO6", "space_group": "R3", "property": "Seebeck coefficient against doping and temperature", "of": {"carriers": "electrons"}, "method": {"name": "Boltzmann equation at a constant relaxation time, on r²SCAN's bands with spin–orbit coupling", "program": "The DFT code and BoltzTraP2 26.3.1", "known_error": "In our only tests with gaps over 1 eV in r²SCAN, on three oxides and TiCoSb, whose gaps reach 2.2 eV, it fell short of all 14 measured coefficients, typically by a third."}, "notes": ["BoltzTraP2 interpolated the bands from 155 k-points that symmetry leaves distinct, and misses further points near the edges by about 1 meV.", "Each mass is that of one parabolic band with as many electrons and the same conductivity or Seebeck coefficient.", "The values without an axis are for grains of all orientations side by side.", "While one sign of carrier conducts, the coefficient depends on how the relaxation time changes with energy, and not on its length. The second set of values has scattering in proportion to the density of states, which in doped crystals missed measurements by more, nearly always falling short, and sometimes had the wrong sign.", "The highest power factor is sought among the dopings of 10¹⁷ to 10²¹ per cm³ that give the coefficient the carriers' own sign, and leave the Fermi level within 0.5 eV of the gap.", "Doping only moves the Fermi level in the static crystal's bands, which is crude at 10²¹ per cm³. Phonon drag and polarons are left out, and whether the crystal can be so doped or so heated isn't calculated.", "The remaining notes are on the crystal's structure and ground state.", "The gap of an oxide of Zn, Cd, In or tetravalent Sn in r²SCAN is often half the real one."], "caution": "Some of these results are doubtful; see the notes after them.", "values": {"net_doping_per_cm3": [1e+18, 1e+19, 1e+20, 1e+21], "seebeck_coefficient_microvolt_per_K": {"300 K": [-306, -130, -34, null], "600 K": [-396, -206, -67, null], "900 K": [-450, -256, -97, null]}, "seebeck_coefficient_with_scattering_by_density_of_states_microvolt_per_K": {"300 K": [-257, -93, -17, null], "600 K": [-345, -160, -37, null], "900 K": [-397, -206, -57, null]}, "seebeck_coefficient_by_axis_microvolt_per_K": {"a": {"300 K": [-306, -130, -34, null], "600 K": [-396, -206, -67, null], "900 K": [-450, -257, -97, null]}, "c": {"300 K": [-305, -130, -34, null], "600 K": [-395, -206, -67, null], "900 K": [-450, -256, -97, null]}}, "conductivity_over_relaxation_time_1e18_per_ohm_m_s": {"300 K": [0.12, 1.2, 10, null], "600 K": [0.11, 1.1, 10, null], "900 K": [0.11, 1.1, 9.8, null]}, "conductivity_over_relaxation_time_by_axis_1e18_per_ohm_m_s": {"a": {"300 K": [0.12, 1.2, 10, null], "600 K": [0.11, 1.1, 10, null], "900 K": [0.11, 1.1, 9.8, null]}, "c": {"300 K": [0.12, 1.2, 10, null], "600 K": [0.11, 1.1, 10, null], "900 K": [0.11, 1.1, 9.8, null]}}, "fermi_level_above_the_conduction_band_bottom_eV": {"300 K": [-0.02, 0.06, 0.31, null], "600 K": [-0.11, 0.03, 0.3, null], "900 K": [-0.21, -0.02, 0.29, null]}, "conductivity_mass_in_electron_masses": {"300 K": [0.24, 0.24, 0.28, null], "600 K": [0.25, 0.25, 0.28, null], "900 K": [0.26, 0.26, 0.29, null]}, "seebeck_mass_in_electron_masses": {"300 K": [0.23, 0.23, 0.25, null], "600 K": [0.23, 0.23, 0.25, null], "900 K": [0.24, 0.24, 0.25, null]}, "highest_power_factor_over_relaxation_time_1e10_W_per_m_K2_s": {"300 K": 2.0, "600 K": 5.4, "900 K": 9.8}, "doping_at_that_power_factor_per_cm3": {"300 K": 1e+19, "600 K": 3e+19, "900 K": 5e+19}, "seebeck_coefficient_at_that_power_factor_microvolt_per_K": {"300 K": -132, "600 K": -132, "900 K": -135}, "gap_of_these_bands_eV": 1.92}, "structure": {"cell": {"a": 5.281, "c": 14.074}, "sites": [["Zn", "3a", 0, 0, 0], ["Zn", "3a", 0, 0, 0.4951], ["In", "3a", 0, 0, 0.218], ["Sb", "3a", 0, 0, 0.7113], ["O", "9b", 0.0022, 0.7089, 0.6197], ["O", "9b", 0.0271, 0.339, 0.7808]], "relaxed_in": "r²SCAN", "starting_structure": "a calculated one, made by putting other elements into a structure from the Materials Project or the Crystallography Open Database and relaxing it with the learned potential PET-OMat"}, "ground_state": {"method": "r²SCAN", "program": "dft", "energy_above_hull_meV_per_atom": 13, "magnetic_order": "none"}, "notes_on_the_results": {"notes": ["The bands have a gap of 1.92 eV, against a gap of 1.94 eV without spin–orbit coupling.", "Within 0.3 eV of their bottom, the conduction bands have minima at Γ (one valley).", "A null Seebeck coefficient at one doping is where the Fermi level would lie over 0.5 eV beyond the gap, which wasn't calculated."]}, "run_times": {"this_property": ["r²SCAN+SOC single point with band energies, 3 runs (10 atoms, 98 k-points): from 9 s (bands at 28 k-points) to 20 s (bands at 91 k-points) on 16 vCPUs, summing to 47 s.", "BoltzTraP2, band interpolation and Boltzmann transport (10 atoms, 16 bands, 155 irreducible k-points): 9 s on 4 vCPUs (AMD EPYC).", "BoltzTraP2, band interpolation and search for valleys (10 atoms, 16 bands, 155 irreducible k-points): 5 s on 4 vCPUs (AMD EPYC).", "Together these used 13 vCPU-minutes."]}}